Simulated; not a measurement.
{"formula": "LaIn3Se6", "space_group": "P2_1/m", "property": "spin–orbit splittings at the band edges", "method": {"name": "r²SCAN with spin–orbit coupling", "program": "dft", "known_error": "In our tests on 11 semiconductors with no atom heavier than tellurium, r²SCAN's split-off energies were typically 5% under the measured ones (in Carrier and Wei, arXiv:cond-mat/0403409), while its gaps are usually too narrow, and its spin splittings have had only one test against measurement (Sakano et al., arXiv:1205.3005)."}, "notes": ["The bands, and so the gap, were made self-consistent with spin–orbit coupling, with no atom moved.", "The crystal has an inversion, which with time reversal keeps every level twofold, so no band's spins are split.", "Coordinates of k are in the reciprocal axes of the conventional cell."], "caution": "The crystal's structure or ground state is in some doubt; see the notes after the results.", "structure": {"cell": {"a": 11.528, "b": 4.077, "c": 11.838, "beta": 113.28}, "sites": [["La", "2e", 0.2107, 0.25, 0.0582], ["In", "2e", 0.3319, 0.25, 0.4503], ["In", "2e", 0.6019, 0.25, 0.1712], ["In", "2e", 0.9771, 0.25, 0.704], ["Se", "2e", 0.1024, 0.25, 0.4552], ["Se", "2e", 0.2362, 0.25, 0.7928], ["Se", "2e", 0.5569, 0.25, 0.3909], ["Se", "2e", 0.5812, 0.25, 0.926], ["Se", "2e", 0.754, 0.25, 0.7324], ["Se", "2e", 0.9656, 0.25, 0.1065]], "relaxed_in": "r²SCAN+rVV10", "starting_structure": "a calculated one from the Alexandria database"}, "values": {"r²SCAN_gap_without_the_coupling_eV": 0.73, "r²SCAN_gap_with_the_coupling_eV": 0.72, "valence_top_at": "near k = (0.5, 0.17, 0)", "conduction_bottom_at": "Γ", "valence_spin_splitting_meV": 0, "valence_spin_splitting_coefficient_α_eV_Å": 0, "conduction_spin_splitting_meV": 0, "conduction_spin_splitting_coefficient_α_eV_Å": 0}, "ground_state": {"method": "r²SCAN+rVV10", "program": "dft", "energy_above_hull_meV_per_atom": 24, "magnetic_order": "none"}, "notes_on_the_results": {"notes": ["Without the coupling, neither edge is a threefold level that lies clear of the other bands, so no split-off energy is given.", "The remaining notes are on the crystal's structure and ground state.", "At its size, the gap in r²SCAN+rVV10 is typically 20 to 40% too narrow, by our tests, and can be under half the real one."]}, "run_times": {"this_property": ["r²SCAN single point (20 atoms, 24 k-points): 24 s on 4 vCPUs (AMD EPYC).", "r²SCAN single point (20 atoms, 84 k-points): 14 s on 16 vCPUs (AMD EPYC).", "r²SCAN single point with band energies, 3 runs (20 atoms, 48 k-points): from 8 s (bands at 15 k-points) to 31 s (bands at 99 k-points) on 16 vCPUs (AMD EPYC), summing to 52 s.", "r²SCAN+SOC single point with band energies (20 atoms, 40 k-points, with a search for the band edges over many further k-points): 50 s on 16 vCPUs (AMD EPYC).", "Together these used 33 vCPU-minutes."]}}